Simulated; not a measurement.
{"formula": "Ti2ICl3", "space_group": "Pmn2_1", "property": "magnetic ground state among collinear orders", "method": {"name": "r²SCAN+U+rVV10 (U = 1.4 eV on Ti)", "program": "dft", "known_error": "On oxides and halides with a U in our tests, it told rightly whether a magnet has a net moment or is an antiferromagnet in 158 of 184, missed measured ordered moments by 0.3 μB on average, and gave an order to 10 of 11 that really have none. Its competing phases and elements may have used any of our builds. Put on one zero, their energies agreed within 0.13 meV per atom in nine of ten, but about one magnetic run in fifty ended in another state."}, "notes": ["The moments are spins alone, and a site's is that within a sphere whose radius is about 0.4 of its atom's shortest bond.", "A label such as Ti1 counts that element's sites, in the structure's order.", "The values with spin–orbit coupling rest on a further run, with no atom moved and the spins started along c. All the others leave it out.", "In our tests on five chlorides and bromides, the gap in r²SCAN with a U was up to 1.5 eV too narrow."], "caution": "Some of these results are doubtful; see the notes after them.", "structure": {"cell": {"a": 3.868, "b": 6.571, "c": 12.622}, "sites": [["Ti", "2a", 0, -0.0857, -0.0032], ["Ti", "2a", 0, 0.5774, 0.5], ["I", "2a", 0, 0.9199, 0.6434], ["Cl", "2a", 0, 0.2458, 0.3915], ["Cl", "2a", 0, 0.2559, 0.8946], ["Cl", "2a", 0, 0.584, 0.1052]], "relaxed_in": "r²SCAN+U+rVV10 (U = 1.4 eV on Ti)", "starting_structure": "a calculated one from the Open Quantum Materials Database"}, "values": {"magnetic_order": "antiferromagnetic", "kind_of_order_is_decided_in_this_method": true, "net_moment_μB_per_formula_unit": 0.0, "site_moments_μB": {"Ti1": [1.55, -1.55], "Ti2": [1.56, -1.56]}, "with_spin_orbit": {"sizes_of_spin_moments_μB": {"Ti": 1.55}}, "without_it_on_the_same_k_points": {"sizes_of_spin_moments_μB": {"Ti": 1.55}}, "list_of_orders": [{"order": "spins opposed in half of the Ti1–Ti2 pairs at 3.80 Å, all at 6.62 Å, none of the Ti1–Ti1 pairs at 6.64 Å and half at 6.66 Å", "energy_meV_per_magnetic_atom": -60}, {"order": "spins opposed in half of the Ti1–Ti2 pairs at 3.80 Å, none at 6.62 Å, none of the Ti1–Ti1 pairs at 6.64 Å and half at 6.66 Å", "energy_meV_per_magnetic_atom": -60}, {"order": "the ground state's order (spins opposed in all of the Ti1–Ti2 pairs at 3.80 Å, none at 6.62 Å, none of the Ti1–Ti1 pairs at 6.64 Å and all at 6.66 Å)", "energy_meV_per_magnetic_atom": -18.7}, {"order": "parallel spins", "energy_meV_per_magnetic_atom": 0}]}, "ground_state": {"method": "r²SCAN+U+rVV10", "program": "dft", "energy_above_hull_meV_per_atom": 27}, "notes_on_the_results": {"notes": ["By their coarse meshes of k-points, the list's energies can be several meV off.", "The crystal's relaxation moved far from the starting structure.", "Spins are opposed in all of the Ti1–Ti2 pairs at 3.77 Å and in all at 3.86 Å. The spins form alternating (100) layers, 1.9 Å apart.", "This is the lowest state found from 24 collinear starts. The list's distances and energies, per Ti, are from rougher runs with fewer k-points, on the structure relaxed from parallel spins. With the two compared states relaxed and with the full k-points, this state lies 21 meV per Ti below parallel spins. The order that is lowest in the list ends 2.4 meV per Ti above this one. The list leaves out further states, from −18.7 up.", "The list's differences are far larger than the final runs', so its states probably have other fillings of the orbitals, and those differences aren't couplings of the spins.", "The electrons with a U may settle in several states, and this is the lowest that a search found in this cell."]}}